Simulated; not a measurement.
{"formula": "RbYS2", "space_group": "R-3m", "property": "point defect", "of": {"defect": "F on S's site"}, "method": {"name": "r²SCAN+rVV10 supercell at one k-point, searched from several starting structures in PBEsol, corrected for its size, and set against HSE06's band edges", "program": "VASP 6.6.1, with our DFT code for the band edges and the permittivity, and pydefect 0.10.1 for the correction"}, "notes": ["Charges from +1 to −1 were calculated, in a supercell of 48 atoms whose images lie 11.4 Å apart. There, at one mean-value k-point, away from Γ, VASP relaxed ten defect structures with PBEsol, and then, with r²SCAN+rVV10, the best at each charge that the defect held. A relaxation stops, often at its first step in the second functional, once it is predicted to gain under 4 meV more in the first or 8 meV in the second, and that gain is counted. One that runs out of steps may have up to 50 meV left. The size correction (after Kumagai and Oba) uses a static permittivity of 7.2 to 12.4 by axis.", "The remaining notes are on the crystal's structure and ground state.", "The gap in r²SCAN+rVV10 is typically 20 to 30% too narrow, by our tests."], "caution": "Some of these results are doubtful; see the notes after them.", "values": {"host_band_gap_eV": 3.27, "stable_charges": [1, 0], "transition_levels": [{"charges": "+1/0", "above_valence_band_eV": 3.2, "below_conduction_band_eV": 0.07, "kind": "shallow donor"}], "formation_energy_with_fermi_level_at_valence_band_top_eV": {"+1": -1.98, "0": 1.22}, "formation_energy_with_fermi_level_in_mid_gap_eV": -0.35, "growth_for_these_energies": {"favours_the_defect": "most", "chemical_potentials_from_elements_at_0_K_eV": {"F": -5.96, "S": -4.11}, "in_equilibrium_with": ["elemental Rb", "solid YS from the Materials Project", "solid Rb₂YF₅ (structure by analogy)"]}}, "structure": {"cell": {"a": 4.046, "c": 22.828}, "sites": [["Rb", "3a", 0, 0, 0], ["Y", "3b", 0, 0, 0.5], ["S", "6c", 0, 0, 0.2313]], "relaxed_in": "r²SCAN+rVV10", "starting_structure": "a measured one from the Crystallography Open Database"}, "ground_state": {"method": "r²SCAN+rVV10", "program": "our DFT code", "energy_above_hull_meV_per_atom": 0, "magnetic_order": "none"}, "notes_on_the_results": {"notes": ["Aligned by the mean electrostatic potential, HSE06's valence-band top lies 0.37 eV below r²SCAN+rVV10's, and its conduction-band bottom 0.24 eV above r²SCAN+rVV10's, whose gap is 2.66 eV with the supercell's settings. Unless it is said below, a deep level stays put while those edges move, so its depth changes by that edge's shift.", "The level (+1/0) is shallow: no deeper state of its electron was found by a search that began in PBEsol, and a hydrogen-like model with a calculated band mass of 0.54 free-electron masses binds it by roughly 0.069 eV.", "At a charge of +1, it has 3 Y at 2.51 Å, where S had 3 Y at 2.76 Å and 3 Rb at 3.30 Å (of which 3 Rb are now 3.77 Å away), and lies 0.6 Å off the site.", "At a charge of −1 the extra electrons spread widely from each of the search's usual starting structures that settled in PBEsol, whose conduction band lies too low. So four distorted starting structures were relaxed again at a k-point where that band lies 0.25 eV higher. None gave a settled structure with those electrons localised in the gap. A DX centre isn't ruled out.", "F₂ is taken as no richer than at 1000 K and 1 bar, and all else is at 0 K. With the Fermi level less than 1.98 eV above the valence-band top its energy is below zero, so it would form until it had pushed the Fermi level back.", "Only the nearest neighbours are listed, so longer bonds may be left out. HSE06 often makes so wide a gap too narrow, by a few tenths of an eV or, in the widest, by over 2 eV, so levels may lie further from one edge or both than is given, and one just inside the true gap may be missed. The edges' error also passes into the formation energies of charged states, and of those with a shallow or localised carrier."], "on_the_method": {"known_error": "Twenty donors' levels were 0.15 eV from measured ones on average, but the seven deeper than 0.1 eV were 0.4 off and the worst 1.4; formation energies were 0.5 eV off for Schottky and Frenkel pairs, nearly all in halides, and a like calculation of neutral oxygen vacancies was 0.8 eV off."}}, "run_times": {"this_property": ["Our DFT code, r²SCAN single point, 2 runs (4 atoms): 4 s (100 k-points) and 6 s (392 k-points) on 4 vCPUs (AMD EPYC).", "Our DFT code, r²SCAN single point with band energies, 2 runs (4 atoms, 100 k-points): 4 s (bands at 8 k-points) and 6 s (bands at 68 k-points) on 4 vCPUs (AMD EPYC).", "Our DFT code, HSE06 single point (4 atoms, 100 k-points): 10 s on 16 vCPUs (AMD EPYC).", "Our DFT code, r²SCAN single point with band energies (4 atoms, 196 k-points, bands at 4 k-points): 5 s on 4 vCPUs (AMD EPYC).", "Our DFT code, r²SCAN DFPT Γ-point phonons, permittivity and Born charges with their ground state (4 atoms, 100 k-points, further k-points of its own for the field's response): 23 s on 4 vCPUs (AMD EPYC).", "pydefect, finite-size charge corrections, 9 runs: 2 s each on 4 vCPUs (AMD EPYC), summing to 18 s.", "Its runs, timed or not, include those on the perfect crystal, and any on an element, but not those behind its hull of competing phases."]}}